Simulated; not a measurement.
{"formula": "Bi2MnTiO6", "space_group": "R3", "property": "phonon spectrum", "method": {"name": "harmonic phonons by finite displacements in r²SCAN+U", "program": "The DFT code for the forces and phonopy 4.13 for the dynamical matrices, with our own scripts for the force constants, their interpolation and the sums", "known_error": "In our tests of r²SCAN on magnetic insulators, mostly with a U, the highest optical frequency at Γ, without any longitudinal shift, was typically 1% from the measured one and at worst 35% (17 crystals), and the entropy, which lacks the spins' part, up to 22% too low (4). Those tests had phonopy's usual interpolation, and not this one, which hasn't been tested against measurement. It's least sure for the softest sound waves, which it can make too stiff or too soft, and so for the displacements, above all in layers, chains or molecules."}, "notes": ["The force constants are from frozen waves at 8 distinct wavevectors, on a superlattice that is at least 11 Å across.", "Its magnetic state has less symmetry than its space group, as has any distortion that comes with it, which can split modes, and where it makes two kinds of one named point, the softer is listed.", "The LO–TO splitting is from Born charges and ε∞ found by perturbation theory with PBEsol+U, on the crystal as relaxed in PBEsol+U, with a U of 3.9 eV on Mn, so the longitudinal modes and the highest frequency are less sure than the rest.", "The optical frequencies at Γ are without the shift of the longitudinal modes.", "The sums over the modes are given whether or not the crystal survives to each temperature, and leave out anharmonicity, thermal expansion and the spins' part.", "An instability between the calculated wavevectors could be missed, as could a weak one to a uniform strain.", "The Debye temperature is that of a Debye spectrum with the same mean frequency, and can lie far from the usual one, which rests on the sound waves.", "Wavevectors q are in the reciprocal axes of the conventional cell.", "The vibrations are calculated without spin–orbit coupling, which can shift them with such heavy atoms.", "The remaining notes are on the crystal's structure and ground state.", "In our tests on oxides, the gap in r²SCAN with a U missed measured ones by 0.5 eV on average, and was about as often too wide as too narrow.", "With spin–orbit coupling a gap in r²SCAN+U is usually too narrow, so it needn't be nearer the real one than the gap without.", "r²SCAN+U can choose the wrong magnetic order, or give one to a crystal that really has none."], "values": {"has_imaginary_modes": false, "highest_frequency_cm-1": 671, "optical_frequencies_at_gamma_cm-1": [81, 81, 108, 140, 140, 155, 207, 216, 216, 248, 248, 248, 276, 305, 305, 340, 340, 378, 392, 392, 461, 461, 465, 500, 500, 540, 665], "highest_longitudinal_frequency_at_gamma_cm-1": 671, "frequencies_at_zone_boundary_cm-1": {"q = (1/2, 0, 1/2)": [41, 53, 69, 73, 76, 87, 144, 171, 174, 189, 206, 225, 238, 252, 256, 277, 316, 325, 331, 358, 392, 401, 424, 439, 466, 496, 510, 543, 632, 657], "q = (0, 1/2, 1)": [43, 58, 68, 72, 84, 112, 126, 157, 166, 179, 212, 216, 237, 244, 260, 267, 306, 313, 337, 376, 392, 404, 454, 461, 484, 496, 507, 537, 609, 648], "q = (0, 0, 3/2)": [48, 48, 64, 64, 82, 104, 171, 171, 185, 198, 198, 230, 231, 246, 246, 291, 291, 291, 351, 351, 402, 402, 452, 452, 473, 500, 500, 538, 596, 667]}, "dispersion_cm-1": {"(ζ, 0, 0)": {"ζ = 0": [0, 0, 0, 81, 86, 108, 140, 155, 175, 207, 216, 246, 248, 249, 260, 276, 305, 331, 340, 377, 378, 392, 417, 461, 465, 465, 500, 540, 629, 665], "ζ = 3/4*": [34, 60, 69, 74, 89, 95, 155, 169, 188, 195, 218, 226, 233, 239, 262, 272, 306, 323, 331, 350, 390, 406, 441, 452, 470, 493, 507, 549, 598, 661], "ζ = 3/2": [43, 58, 68, 72, 84, 112, 126, 157, 166, 179, 212, 216, 237, 244, 260, 267, 306, 313, 337, 376, 392, 404, 454, 461, 484, 496, 507, 537, 609, 648]}, "(ζ, ζ, 0)": {"ζ = 0": [0, 0, 0, 81, 86, 108, 140, 155, 175, 207, 216, 246, 248, 249, 260, 276, 305, 331, 340, 377, 378, 392, 417, 461, 465, 465, 500, 540, 629, 665], "ζ = 1/3*": [54, 65, 70, 77, 85, 88, 158, 170, 177, 193, 205, 215, 231, 246, 266, 281, 303, 313, 349, 366, 392, 402, 422, 434, 474, 507, 514, 549, 614, 648], "ζ = 1/2": [43, 58, 68, 72, 84, 112, 126, 157, 166, 179, 212, 216, 237, 244, 260, 267, 306, 313, 337, 376, 392, 404, 454, 461, 484, 496, 507, 537, 609, 648]}, "(0, 0, ζ)": {"ζ = 0": [0, 0, 0, 81, 81, 108, 140, 140, 165, 216, 216, 237, 248, 248, 257, 303, 305, 305, 340, 340, 392, 392, 452, 461, 461, 500, 500, 528, 569, 671], "ζ = 3/4*": [24, 27, 67, 75, 80, 103, 141, 164, 169, 212, 215, 234, 239, 249, 252, 297, 300, 302, 333, 357, 378, 413, 455, 457, 462, 494, 505, 533, 582, 670], "ζ = 3/2": [48, 48, 64, 64, 82, 104, 171, 171, 185, 198, 198, 230, 231, 246, 246, 291, 291, 291, 351, 351, 402, 402, 452, 452, 473, 500, 500, 538, 596, 667]}}, "density_of_states": {"bin_width_cm-1": 40, "percent_of_modes": [1, 12, 7, 4, 9, 10, 9, 6, 7, 6, 5, 7, 7, 3, 1, 3, 3]}, "mean_frequency_cm-1": 295, "mean_frequency_by_element_cm-1": {"Bi": 96, "Mn": 198, "Ti": 312, "O": 374}, "debye_temperature_of_the_mean_frequency_K": 566, "widest_gap_cm-1": 17, "branch_groups": [{"branches": 6, "range_cm-1": [0, 112], "kinetic_energy_percent": {"Bi": 85}}, {"branches": 22, "range_cm-1": [126, 552], "kinetic_energy_percent": {"O": 72, "Mn": 12, "Ti": 12}}, {"branches": 1, "range_cm-1": [569, 632], "kinetic_energy_percent": {"O": 82, "Ti": 16}}, {"branches": 1, "range_cm-1": [647, 671], "kinetic_energy_percent": {"O": 96}}], "zero_point_energy_meV_per_atom": 54.8, "vibrational_free_energy_meV_per_atom": {"50 K": 54, "100 K": 52, "200 K": 39, "298 K": 18, "600 K": -84, "1000 K": -277}, "vibrational_entropy_J_per_K_mol_atoms": {"50 K": 2.7, "100 K": 7.4, "200 K": 16.7, "298 K": 24.2, "600 K": 39.9, "1000 K": 52.2}, "isochoric_heat_capacity_J_per_K_mol_atoms": {"50 K": 4.5, "100 K": 9.7, "200 K": 17.1, "298 K": 20.5, "600 K": 23.6, "1000 K": 24.5}, "isochoric_specific_heat_at_298_K_J_per_g_K": 0.332, "mean_on_site_force_constant_N_per_m": {"Bi": 178, "Mn": 147, "Ti": 333, "O": 152}, "rms_displacement_along_one_axis_at_298_K_Å": {"Bi": 0.093, "Mn": 0.09, "Ti": 0.08, "O": 0.099}, "rms_displacement_along_one_axis_at_0_K_Å": {"Bi": 0.033, "Mn": 0.044, "Ti": 0.04, "O": 0.06}, "rms_displacement_by_axis_at_298_K_Å": {"Bi": {"c": 0.083, "perpendicular to c": 0.098}, "Mn": {"c": 0.088, "perpendicular to c": 0.091}, "Ti": {"c": 0.078, "perpendicular to c": 0.081}, "O": {"c": 0.095, "perpendicular to c": 0.101}}}, "structure": {"cell": {"a": 5.677, "c": 14.164}, "sites": [["Bi", "3a", 0, 0, 0], ["Bi", "3a", 0, 0, 0.496], ["Mn", "3a", 0, 0, 0.7207], ["Ti", "3a", 0, 0, 0.2161], ["O", "9b", -0.0018, 0.5672, 0.9429], ["O", "9b", 0.0985, 0.3733, 0.7811]], "relaxed_in": "r²SCAN+U (U = 1.7 eV on Mn and 1.4 eV on Ti)", "starting_structure": "a calculated one from the Alexandria database"}, "ground_state": {"method": "r²SCAN+U", "program": "dft", "energy_above_hull_meV_per_atom": 22, "magnetic_order": "antiferromagnetic"}, "notes_on_the_results": {"notes": ["For the interpolation, each force constant, apart from the dipoles' part, which is summed by Ewald's method, is shared among its pair's periodic images, with weights that fall as the seventh power of their distance, and the shares are then adjusted to meet Born and Huang's conditions of rotational invariance and zero stress. That leaves the modes at the superlattice's own wavevectors as they were calculated.", "The zone's boundary is listed only where a wave doubles the cell. The softest mode there has 69% of its kinetic energy on Bi and 19% on O. O moves furthest.", "The forces are those of its calculated antiferromagnetic order at 0 K.", "The dispersion's lines are in the reciprocal axes of the conventional cell, and run from Γ up to the wave that doubles the primitive cell. A point with * is interpolated, which is least sure for the lowest branches, and can make a real mode imaginary, or an imaginary one real. At ζ = 0 the longitudinal modes have their shift for that direction. The moments make some equivalent directions unlike. Each line is only one of those, and its indices don't say which."]}, "run_times": {"this_property": ["r²SCAN+U single point, 280 runs (spin-polarised): from 11 s (20 atoms, 96 k-points) to 2.7 min (40 atoms, 48 k-points) on 16 vCPUs, summing to 4.4 h.", "PBEsol+U single point (20 atoms, 32 k-points, spin-polarised): 19 s on 4 vCPUs (Intel Xeon).", "PBEsol+U single point (20 atoms, 168 k-points, spin-polarised): 17 s on 16 vCPUs (AMD EPYC).", "PBEsol+U relaxation (20 atoms, 32 k-points, spin-polarised, 8 steps): 16 s on 16 vCPUs (AMD EPYC).", "PBEsol+U single point with band energies, 3 runs (20 atoms, 168 k-points, spin-polarised): from 35 s (bands at 146 k-points) to 78 s (bands at 80 k-points) on 16 vCPUs, summing to 3.0 min.", "PBEsol+U DFPT permittivity and Born charges with their ground state (20 atoms, 75 k-points, further k-points of its own for the field's response, spin-polarised): 2.4 min on 16 vCPUs (Intel Xeon).", "phonopy, phonon spectrum and thermal properties from given force constants (10 atoms): 7 s on 4 vCPUs (AMD EPYC).", "phonopy, phonon spectrum and thermal properties from given force constants (10 atoms): 27 s on 1 vCPU (Intel Xeon).", "phonopy, phonon density of states from given force constants (10 atoms): 12 s on 1 vCPU (Intel Xeon).", "phonopy, phonon dispersion from given force constants (10 atoms): 1 s on 1 vCPU (Intel Xeon).", "Together these used 72 vCPU-hours."]}}